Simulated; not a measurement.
{"material": "Ta4AlC3", "space_group": "P6_3/mmc (194)", "method": "Plane-wave PAW DFT in our DFT code, on a perfect, fully ordered crystal, which may really be disordered, or stable only at another pressure or temperature. The main method, r²SCAN, relaxed it at 0 K within its space group, and searched its primitive cell for a lower electronic or magnetic state. Its Fermi surface is in r²SCAN, PBEsol, LAK (the meta-GGA of Lebeda, Aschebrock and Kümmel), HSE06 and r²SCAN with spin–orbit coupling, all from that structure and any moments, with no further search. Spin–orbit coupling is left out unless it's named. The interpolated bands were cut into sheets at a row of energies, for a thermal mean at 295 K, and Chambers's formula was summed over the electrons' semiclassical orbits on them, without magnetic breakdown. Except in any section on phonons, the scattering isn't calculated. Every state is assumed to have either the same mean free path λ or the same relaxation time, whose size then cancels from the weak-field Hall coefficient. In LAK, HSE06 and r²SCAN with spin–orbit coupling the sheets are the program's coarser ones, since the run with the usual ones failed. The Hall tensors for assumed scattering in LAK, HSE06 and r²SCAN with spin–orbit coupling, at 295 K, and any bands' parts of them, come instead from further runs, in which our own code summed the weak-field limit of Chambers's formula over the sheets' triangles, with no orbits. Those sheets were cut at the usual accuracy, though in LAK, HSE06 and r²SCAN with spin–orbit coupling without the program's optional refinement.", "definitions": "The Hall tensor R is that of E = (R B) × J, and is negative for electrons. Its mean is a third of its trace. The Hall density is 1/|eR|, from that mean, and counts the carriers only for a single round pocket. ρλ is the resistivity times an equal path, and its mean is that of the mean conductivity. The Hall mobility is the size of the mean R over the mean resistivity, so in an anisotropic metal it mixes directions. It's left out where the anisotropy is extreme, or puts it above the mobility for every choice of axes. The ballistic conductance is per area of the named plane. x lies along a, y in the plane of a and b, and z at right angles to both.", "tests": "Our tests, as shares of a Hall tensor's largest component (or of 0.5e-10 m³/C, if that is more), for assumed scattering: in the main method, finer meshes and sheets moved about 4,000 metals' tensors at 0 K by a median 0.3%, about one in 100 by over 10%, and the worst by 56%. Our own sum over the triangles stands in for the orbits where the usual sheets failed, where ρλ differs over tenfold between directions, or where the tensors at 0 and 295 K lie very far apart. In PBEsol, VASP with BoltzTraP2 repeated 131 cells of up to 8 atoms within a median 2.5% for equal paths and 5% for equal times, though a tenth were over about 20% off, and the worst 73%. The finer settings moved the mean transverse magnetoresistance at 100 T nm by a median 0.3% of itself and up to 20%, where it's over 0.001%. HSE06's k-mesh is twice as coarse as the others', and neither it nor the phonons' meshes were tested.", "lab_check": "Our Hall coefficients missed their lab check, which was fixed beforehand for equal paths. In 15 nonmagnetic compounds at room temperature, two of them silicides and none an aluminide, the main method's differed from the measured ones by a median 59%, with one sign wrong, and 5 of 14 elements' signs were wrong too. For equal times the compounds' differed by 57%, with no sign wrong. With the phonons' own scattering they differed by 39%, with no sign wrong, in the 14 that gave a value. Most of the measurements are of films or were read off figures, and three doubtful ones were left out. Other studies of three of our worst misses, which we looked for only afterwards, differ from those used by up to tenfold and lie nearer to ours, so these figures may overstate our errors up to twofold.", "doubts": ["Some of these results are doubtful; see the notes after them."], "with_the_phonons'_scattering": "Its phonons weren't calculated, so its stability is unchecked too.", "Hall_coefficient_at_295_K_for_assumed_scattering_1e-10_m3_C": {"r²SCAN": {"equal_mean_free_paths": {"field along a": -9.34, "field along c": 0.03, "mean": -6.21}, "equal_relaxation_times": {"field along a": -8.36, "field along c": -1.77, "mean": -6.17}}, "PBEsol": {"equal_mean_free_paths": {"field along a": -9.94, "field along c": 0.04, "mean": -6.61}, "equal_relaxation_times": {"field along a": -8.78, "field along c": -1.7, "mean": -6.42}}, "LAK": {"equal_mean_free_paths": {"field along a": -7.37, "field along c": -0.951, "mean": -5.23}, "equal_relaxation_times": {"field along a": -7.69, "field along c": -1.47, "mean": -5.62}}, "HSE06": {"equal_mean_free_paths": {"field along a": -10.1, "field along c": 0.07, "mean": -6.73}, "equal_relaxation_times": {"field along a": -8.44, "field along c": -1.67, "mean": -6.18}}, "r²SCAN with spin–orbit coupling": {"equal_mean_free_paths": {"field along a": -7.79, "field along c": 0.141, "mean": -5.15}, "equal_relaxation_times": {"field along a": -8.32, "field along c": -1.07, "mean": -5.91}}}, "its_mean_for_equal_paths": {"sign": "All 5 methods with a value have it negative, though they share that assumption.", "range_across_methods_1e-10_m3_C": 1.58, "as_percent_of_their_mean_size": 26.0}, "from_that_mean": {"r²SCAN": {"sign": "as of electrons", "Hall_density_1e22_per_cm3": 1.0, "Hall_density_per_atom": 0.128, "Hall_mobility_for_each_nm_of_path_cm2_V_s": 3.56}, "PBEsol": {"sign": "as of electrons", "Hall_density_1e22_per_cm3": 0.944, "Hall_density_per_atom": 0.121, "Hall_mobility_for_each_nm_of_path_cm2_V_s": 3.68}, "LAK": {"sign": "as of electrons", "Hall_density_1e22_per_cm3": 1.19, "Hall_density_per_atom": 0.152, "Hall_mobility_for_each_nm_of_path_cm2_V_s": 3.22}, "HSE06": {"sign": "as of electrons", "Hall_density_1e22_per_cm3": 0.927, "Hall_density_per_atom": 0.118, "Hall_mobility_for_each_nm_of_path_cm2_V_s": 3.75}, "r²SCAN with spin–orbit coupling": {"sign": "as of electrons", "Hall_density_1e22_per_cm3": 1.21, "Hall_density_per_atom": 0.155, "Hall_mobility_for_each_nm_of_path_cm2_V_s": 2.58}}, "by_band_in_r²SCAN_for_equal_paths": {"about": "The bands near the Fermi level, upwards in energy, but for those with next to no part. Two that a screw axis sticks together on a face of the zone count as one.", "bands": [{"percent_of_the_conductivity": 67.0, "part_of_the_mean_Hall_coefficient_1e-10_m3_C": -3.85}, {"percent_of_the_conductivity": 25.6, "part_of_the_mean_Hall_coefficient_1e-10_m3_C": -0.701}, {"percent_of_the_conductivity": 7.4, "part_of_the_mean_Hall_coefficient_1e-10_m3_C": -1.67}]}, "magnetoresistance": {"about": "The rise of the resistivity in a field, in % and to no finer than 0.001, for equal paths. It depends only on the field times the path. A mean is over fields and currents along x, y and z. These values have no lab check.", "transverse_mean": {"r²SCAN": {"100 T nm": 2.3, "1000 T nm": 50.0}, "PBEsol": {"100 T nm": 2.1, "1000 T nm": 48.0}, "LAK": {"100 T nm": 2.6, "1000 T nm": 53.0}, "HSE06": {"100 T nm": 2.1, "1000 T nm": 48.0}, "r²SCAN with spin–orbit coupling": {"100 T nm": 3.7, "1000 T nm": 98.0}}, "longitudinal_mean": {"r²SCAN": {"100 T nm": 1.1, "1000 T nm": 17.0}, "PBEsol": {"100 T nm": 1.0, "1000 T nm": 16.0}, "LAK": {"100 T nm": 1.2, "1000 T nm": 18.0}, "HSE06": {"100 T nm": 1.0, "1000 T nm": 16.0}, "r²SCAN with spin–orbit coupling": {"100 T nm": 0.57, "1000 T nm": 9.1}}, "in_r²SCAN_at_100_T_nm": {"field along x": {"current along x": 1.1, "current along y": 1.9, "current along z": 2.3}, "field along y": {"current along x": 1.9, "current along y": 1.1, "current along z": 2.3}, "field along z": {"current along x": 2.8, "current along y": 2.8, "current along z": 1.1}}}, "Fermi_surface": {"r²SCAN": {"rho_lambda_1e-16_ohm_m2": {"along a": 15.8, "along c": 22.1, "mean": 17.5}, "mean_speed_1e5_m_s": 4.43, "ballistic_conductance_1e15_S_m2": {"(0001)": 0.364, "(10-10)": 0.452, "(11-20)": 0.459, "(10-11)": 0.452}}, "PBEsol": {"rho_lambda_1e-16_ohm_m2": {"along a": 16.2, "along c": 23.2, "mean": 18.0}, "mean_speed_1e5_m_s": 4.42, "ballistic_conductance_1e15_S_m2": {"(0001)": 0.349, "(10-10)": 0.44, "(11-20)": 0.448, "(10-11)": 0.44}}, "LAK": {"rho_lambda_1e-16_ohm_m2": {"along a": 14.9, "along c": 19.9, "mean": 16.2}, "mean_speed_1e5_m_s": 4.48, "ballistic_conductance_1e15_S_m2": {"(0001)": 0.4, "(10-10)": 0.483, "(11-20)": 0.49, "(10-11)": 0.482}}, "HSE06": {"rho_lambda_1e-16_ohm_m2": {"along a": 16.2, "along c": 22.7, "mean": 17.9}, "mean_speed_1e5_m_s": 5.04, "ballistic_conductance_1e15_S_m2": {"(0001)": 0.353, "(10-10)": 0.439, "(11-20)": 0.446, "(10-11)": 0.439}}, "r²SCAN with spin–orbit coupling": {"rho_lambda_1e-16_ohm_m2": {"along a": 17.4, "along c": 27.8, "mean": 19.9}, "mean_speed_1e5_m_s": 4.28, "ballistic_conductance_1e15_S_m2": {"(0001)": 0.301, "(10-10)": 0.403, "(11-20)": 0.411, "(10-11)": 0.403}}}, "at_0_K": {"Hall_coefficient_1e-10_m3_C": {"r²SCAN": {"equal_mean_free_paths": {"field along a": -10.2, "field along c": 0.844, "mean": -6.52}, "equal_relaxation_times": {"field along a": -8.69, "field along c": -1.7, "mean": -6.36}}}, "largest_change_of_a_component_with_finer_meshes_and_sheets_in_r²SCAN": {"equal_mean_free_paths": {"1e-10_m3_C": 0.019, "percent_of_the_largest_component": 0.2}, "equal_relaxation_times": {"1e-10_m3_C": 0.014, "percent_of_the_largest_component": 0.2}}}, "copper_calculated_likewise": {"Hall_coefficient_at_295_K_1e-10_m3_C": {"with_the_phonons'_scattering": {"r²SCAN": -0.399, "PBEsol": -0.389, "RPBE": -0.477}, "equal_mean_free_paths": {"r²SCAN": -0.357, "PBEsol": -0.358, "LAK": -0.35, "HSE06": -0.375}, "equal_relaxation_times": {"r²SCAN": -0.452, "PBEsol": -0.453, "LAK": -0.444, "HSE06": -0.472}}, "transverse_magnetoresistance_at_100_T_nm_percent": {"r²SCAN": 0.027, "PBEsol": 0.027, "LAK": 0.027, "HSE06": 0.028}}, "structure_in_r²SCAN": {"conventional_cell": {"lengths_A": [3.1242, 3.1242, 24.1733], "angles_deg": [90.0, 90.0, 120.0]}, "primitive_vectors_A": [[3.1242, 0.0, 0.0], [-1.5621, 2.7057, 0.0], [0.0, 0.0, 24.1733]], "fractional_sites": [["Ta", 0.0, 0.0, 0.1574], ["Ta", 0.0, 0.0, 0.6574], ["Ta", 0.0, 0.0, 0.8426], ["Ta", 0.0, 0.0, 0.3426], ["Ta", 0.3333, 0.6667, 0.0552], ["Ta", 0.6667, 0.3333, 0.5552], ["Ta", 0.6667, 0.3333, 0.9448], ["Ta", 0.3333, 0.6667, 0.4448], ["Al", 0.3333, 0.6667, 0.25], ["Al", 0.6667, 0.3333, 0.75], ["C", 0.0, 0.0, 0.0], ["C", 0.0, 0.0, 0.5], ["C", 0.3333, 0.6667, 0.6079], ["C", 0.6667, 0.3333, 0.1079], ["C", 0.6667, 0.3333, 0.3921], ["C", 0.3333, 0.6667, 0.8921]]}, "notes_on_the_results": {"doubts": ["In HSE06 the program warned of a possible lower state, with a gap or unpaired spins, though true metals can get that warning too. None was searched for."]}, "run_times": ["r²SCAN relaxation of the crystal, with a search for lower electronic states, in our DFT code (16 atoms): 161 s on 32 vCPUs (AMD EPYC 9755).", "r²SCAN Fermi sheets at 295 K, with their orbits in a magnetic field, in our DFT code (16 atoms): 681 s on 16 vCPUs (AMD EPYC 9755).", "r²SCAN Fermi sheets at 0 K, with their orbits in a magnetic field, in our DFT code, 2 runs (16 atoms): 43 to 53 s each on 16 vCPUs (AMD EPYC, AMD EPYC 9R45).", "PBEsol Fermi sheets at 295 K, with their orbits in a magnetic field, in our DFT code (16 atoms): 233 s on 16 vCPUs (AMD EPYC).", "LAK Fermi sheets at 295 K, with their orbits in a magnetic field, in our DFT code, in which at least one calculation stopped for want of memory: 268 s on 16 vCPUs (Intel Xeon).", "LAK Fermi sheets at 295 K, with their orbits in a magnetic field, in our DFT code (16 atoms): 111 s on 16 vCPUs (Intel Xeon).", "HSE06 Fermi sheets at 295 K, with their orbits in a magnetic field, in our DFT code, in which at least one calculation stopped for want of memory: 337 s on 16 vCPUs (Intel Xeon).", "HSE06 Fermi sheets at 295 K, with their orbits in a magnetic field, in our DFT code (16 atoms): 75 s on 16 vCPUs (AMD EPYC).", "r²SCAN with spin–orbit coupling Fermi sheets at 295 K, with their orbits in a magnetic field, in our DFT code, in which at least one calculation stopped for want of memory: 432 s on 16 vCPUs (AMD EPYC 9755).", "r²SCAN with spin–orbit coupling Fermi sheets at 295 K, with their orbits in a magnetic field, in our DFT code (16 atoms): 193 s on 16 vCPUs (Intel Xeon).", "LAK Fermi sheets at 295 K, for the sum over their triangles, in our DFT code (16 atoms): 66 s on 16 vCPUs (Intel Xeon).", "HSE06 Fermi sheets at 295 K, for the sum over their triangles, in our DFT code (16 atoms): 226 s on 16 vCPUs (Intel Xeon).", "r²SCAN with spin–orbit coupling Fermi sheets at 295 K, for the sum over their triangles, in our DFT code (16 atoms): 167 s on 16 vCPUs (AMD EPYC)."]}